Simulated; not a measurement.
{"formula": "Fe3Cr2Ti(PO4)6", "space_group": "P1", "property": "orbital make-up of the electronic states", "method": {"name": "r²SCAN+U (U = 2.5 eV on Fe, 1 eV on Cr and 1.4 eV on Ti), with Löwdin's projections of the states", "program": "our DFT code", "known_error": "In our tests on eleven compounds of Cr to Ni, VASP's U, which acts on other orbitals than our DFT code's, gave the d states 1 to 9 points more of the valence edge, in one made the lowest empty state another band's, and moved the d states' centre up by up to 0.4 eV and the anion's p down by up to 0.6 in the five where those were compared, while another choice of orbitals often changes a share by 10 to 60% of itself."}, "notes": ["Our DFT code projects the states on free atoms' orbitals, made orthogonal by Löwdin's method, and our own script averages over energy, so counts and shares are approximate.", "A shell's centre is the mean energy of the middle 80% of its filled states, over all its element's atoms, and its marks are the means around their 10% and 90% points. Its count includes its share of the bonds, so a formally empty shell has one too.", "What a shell has below the lowest energy that is counted, as in the 2s bands of N, O and F, is left out, so its count can be short.", "Energies are from the valence-band top, and states are counted down to −12 eV. A shell may have gaps between its marks, so its centre is a mean and needn't be a level. Weight in a distant band can pull a mark far out, and the centre too.", "The U lowers the filled states of the shell that it acts on and raises the empty ones, so these figures depend on its size.", "The shares of the highest filled and the lowest empty state are means over any states that are degenerate with them. Those within 0.3 eV can differ, since a flatter band nearby can outweigh that state.", "The rest of the states lies in shells that aren't named, such as most elements' outer s, or in no orbital, as between the atoms. Most metals' empty p shells aren't projected on, so their neighbours' counts and shares take in part of that weight.", "The remaining notes are on the crystal's structure and ground state.", "In our tests on oxides, the gap in r²SCAN with a U missed measured ones by 0.5 eV on average, and was about as often too wide as too narrow.", "r²SCAN+U can choose the wrong magnetic order, or give one to a crystal that really has none.", "With a U, an order of the d orbitals can distort a crystal far more than it really does."], "caution": "The crystal's structure or ground state is in some doubt; see the notes after the results.", "values": {"filled_shells": {"Fe 3d": {"electrons_per_atom": 5.6, "centre_eV": -7.93, "lower_mark_eV": -10.0, "upper_mark_eV": -4.0}, "Cr 3d": {"electrons_per_atom": 4.1, "centre_eV": -3.41, "lower_mark_eV": -7.3, "upper_mark_eV": -0.7}, "Ti 3d": {"electrons_per_atom": 1.9, "centre_eV": -6.44, "lower_mark_eV": -9.7, "upper_mark_eV": -3.5}, "P 3p": {"electrons_per_atom": 1.0, "centre_eV": -7.61, "lower_mark_eV": -9.3, "upper_mark_eV": -4.7}, "O 2p": {"electrons_per_atom": 5.1, "centre_eV": -5.38, "lower_mark_eV": -9.3, "upper_mark_eV": -2.9}}, "shares_within_0.3_eV_of_the_valence_band_top_percent": {"Cr 3d": 74, "O 2p": 14, "Fe 3d": 3, "Ti 3d": 1, "P 3p": 1, "the rest": 7}, "shares_within_0.3_eV_of_the_conduction_band_bottom_percent": {"Fe 3d": 56, "Cr 3d": 26, "O 2p": 11, "Ti 3d": 1, "P 3p": 1, "the rest": 5}, "shares_of_the_highest_filled_state_percent": {"Cr 3d": 73, "O 2p": 16, "Fe 3d": 2, "P 3p": 1, "Ti 3d": 1, "the rest": 7}, "shares_of_the_lowest_empty_state_percent": {"Cr 3d": 52, "Fe 3d": 25, "O 2p": 12, "P 3p": 2, "Ti 3d": 1, "the rest": 8}, "other_spins_edge_below_the_valence_band_top_eV": 2.41, "other_spins_edge_above_the_conduction_band_bottom_eV": 0.3, "top_and_bottom_have_opposite_spins": false}, "structure": {"cell": {"a": 8.323, "b": 8.405, "c": 8.508, "alpha": 60.75, "beta": 61.08, "gamma": 61.5}, "sites": [["Fe", "1a", 0, 0, 0], ["Fe", "1a", 0.2135, 0.2085, 0.2046], ["Fe", "1a", 0.5019, 0.5012, 0.5048], ["Cr", "1a", 0.3578, 0.3558, 0.3557], ["Cr", "1a", 0.8569, 0.8568, 0.8577], ["Ti", "1a", 0.7154, 0.7107, 0.7107], ["P", "1a", 0.1114, 0.8003, 0.3899], ["P", "1a", 0.3092, 0.603, 0.905], ["P", "1a", 0.4044, 0.1047, 0.8054], ["P", "1a", 0.6007, 0.9094, 0.3184], ["P", "1a", 0.8127, 0.4006, 0.1041], ["P", "1a", 0.9026, 0.3092, 0.6045], ["O", "1a", 0.0404, 0.8366, 0.2396], ["O", "1a", 0.1021, 0.3116, 0.4471], ["O", "1a", 0.1076, 0.7552, 0.9244], ["O", "1a", 0.1731, 0.9631, 0.35], ["O", "1a", 0.2522, 0.0266, 0.8507], ["O", "1a", 0.278, 0.6036, 0.4004], ["O", "1a", 0.3096, 0.4423, 0.1033], ["O", "1a", 0.3543, 0.53, 0.7524], ["O", "1a", 0.3664, 0.1712, 0.9605], ["O", "1a", 0.4105, 0.2671, 0.6064], ["O", "1a", 0.4355, 0.1057, 0.3163], ["O", "1a", 0.4693, 0.6798, 0.852], ["O", "1a", 0.5304, 0.7507, 0.3643], ["O", "1a", 0.6106, 0.9519, 0.7816], ["O", "1a", 0.6122, 0.4052, 0.2637], ["O", "1a", 0.6718, 0.8616, 0.4772], ["O", "1a", 0.7516, 0.3456, 0.5301], ["O", "1a", 0.7524, 0.935, 0.1217], ["O", "1a", 0.7899, 0.6037, 0.9466], ["O", "1a", 0.8389, 0.4707, 0.6793], ["O", "1a", 0.8667, 0.2477, 0.0277], ["O", "1a", 0.9211, 0.1106, 0.7611], ["O", "1a", 0.9585, 0.771, 0.5906], ["O", "1a", 0.9669, 0.3705, 0.1715]], "relaxed_in": "r²SCAN+U (U = 2.5 eV on Fe, 1 eV on Cr and 1.4 eV on Ti)", "starting_structure": "a calculated one from the Materials Project"}, "ground_state": {"method": "r²SCAN+U", "program": "our DFT code", "energy_above_hull_meV_per_atom": 62, "magnetic_order": "ferrimagnetic", "kind_of_order_is_decided_in_this_method": false}, "notes_on_the_results": {"notes": ["The remaining notes are on the crystal's structure and ground state.", "The crystal's relaxation began in space group R3 with 36 atoms in the primitive cell, and didn't keep that symmetry.", "The magnetic order is undecided, since the lowest states are too close to rank with confidence.", "The electrons with a U may settle in several states, and this is the lowest that a search found in this cell."]}, "run_times": {"this_property": ["Our DFT code, r²SCAN+U single point with density of states (36 atoms, 100 k-points, 8×8×8 k-mesh for the density of states, spin-polarised): 13 min on 16 vCPUs (AMD EPYC)."]}}